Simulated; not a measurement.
{"formula": "Mg2ZrIn4Sn", "space_group": "I4/mmm", "property": "orbital make-up of the electronic states", "method": {"name": "r²SCAN, with Löwdin's projections of the states", "program": "our DFT code", "known_error": "In our tests on 61 crystals, our DFT code and VASP agreed within 0.05 eV on a centre and 1 point on a share nine times in ten, but another choice of orbitals often changes a share by 10 to 60% of itself, and typically moves a centre by 0.1 eV, or by 0.3 for an early metal's d and 0.7 for a metal's p."}, "notes": ["Our DFT code projects the states on free atoms' orbitals, made orthogonal by Löwdin's method, and our own script averages over energy, so counts and shares are approximate.", "A shell's centre is the mean energy of the middle 80% of its filled states, over all its element's atoms, and its marks are the means around their 10% and 90% points. Its count includes its share of the bonds, so a formally empty shell has one too.", "Energies are from the Fermi level, and states are counted down to −17 eV. A shell may have gaps between its marks, so its centre is a mean and needn't be a level. Weight in a distant band can pull a mark far out, and the centre too.", "Densities of states are of both spins, and are converged to about 5%, except beside narrow peaks and in dips. Those at the Fermi level are averaged over about 0.1 eV, so beside a steep edge they take in its tail.", "The rest of the states lies in shells that aren't named, such as most elements' outer s, or in no orbital, as between the atoms. Most metals' empty p shells aren't projected on, so their neighbours' counts and shares take in part of that weight.", "These states are calculated without spin–orbit coupling, which would split In 5p and Sn 5p."], "structure": {"cell": {"a": 6.453, "c": 8.866}, "sites": [["Mg", "4c", 0, 0.5, 0], ["Zr", "2a", 0, 0, 0], ["In", "8f", 0.25, 0.25, 0.25], ["Sn", "2b", 0, 0, 0.5]], "relaxed_in": "r²SCAN", "starting_structure": "a calculated one from the Alexandria database"}, "values": {"filled_shells": {"Zr 4d": {"electrons_per_atom": 3.3, "centre_eV": -1.62, "lower_mark_eV": -4.5, "upper_mark_eV": -0.3}, "In 5s": {"electrons_per_atom": 1.3, "centre_eV": -5.5, "lower_mark_eV": -8.8, "upper_mark_eV": -1.9}, "In 5p": {"electrons_per_atom": 2.3, "centre_eV": -3.25, "lower_mark_eV": -7.7, "upper_mark_eV": -0.7}, "Sn 5s": {"electrons_per_atom": 1.6, "centre_eV": -6.62, "lower_mark_eV": -9.8, "upper_mark_eV": -1.4}, "Sn 5p": {"electrons_per_atom": 2.6, "centre_eV": -3.69, "lower_mark_eV": -7.4, "upper_mark_eV": -0.6}}, "states_at_the_fermi_level_per_eV_per_atom": 0.52, "mean_states_per_eV_per_atom_in_ranges_from_the_fermi_level": {"−1.5 to 0 eV": 0.44, "−0.3 to 0 eV": 0.53, "0 to 0.3 eV": 0.39, "0 to 1.5 eV": 0.56}, "shares_at_the_fermi_level_percent": {"In 5p": 36, "Zr 4d": 30, "Sn 5p": 11, "In 5s": 9, "Sn 5s": 3, "the rest": 11}, "states_at_the_fermi_level_per_eV_per_atom_of_its_element": {"Zr 4d": 1.24, "In 5s": 0.09, "In 5p": 0.37, "Sn 5s": 0.11, "Sn 5p": 0.47}}, "ground_state": {"method": "r²SCAN", "program": "our DFT code", "energy_above_hull_meV_per_atom": 140, "magnetic_order": "none"}, "notes_on_the_results": {"notes": ["Within 1.5 eV of the Fermi level the density of states, per eV and atom and averaged over about 0.1 eV, is highest (0.83) at +0.75 eV. Within 1.5 eV of the Fermi level it is lowest (0.31) at −0.65 eV."]}, "run_times": {"this_property": ["Our DFT code, r²SCAN single point with density of states (8 atoms, 8×8×8 k-mesh, 15×15×15 k-mesh for the density of states): 37 s on 16 vCPUs (Intel Xeon)."]}}